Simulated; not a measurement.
{"formula": "Fr3PaSe4", "space_group": "Cmmm", "property": "band gap", "method": {"name": "HSE06, without phonons or spin–orbit coupling, but for the values that name the coupling", "program": "dft", "known_error": "In our three tests on gaps that end in an empty f level, HSE06 without spin–orbit coupling lay 0 to 1.1 eV above the measured optical gap."}, "notes": ["The change that spin–orbit coupling makes to the gap is from HSE06 made self-consistent with it.", "Coordinates of k are in the reciprocal axes of the conventional cell.", "The remaining notes are on the crystal's structure and ground state.", "Nearly all the compounds of Fr from which the hull is built are copies of like elements' compounds, so a missing competing phase is likelier than usual.", "Few compounds of Pa have been made, so a missing competing phase is likelier than usual."], "structure": {"cell": {"a": 10.163, "b": 14.333, "c": 4.441}, "sites": [["Fr", "2a", 0, 0, 0], ["Fr", "4f", 0.25, 0.25, 0.5], ["Pa", "2b", 0.5, 0, 0], ["Se", "4h", 0.3143, 0, 0.5], ["Se", "4i", 0, 0.3143, 0]], "relaxed_in": "r²SCAN+rVV10", "starting_structure": "a guess, made by putting other elements into another crystal's structure, with its cell estimated from like compounds, by learned potentials and a fit to DFT's volumes"}, "values": {"band_gap_eV": 2.02, "gap_type": "indirect", "valence_top_at": "zone-boundary point k = (0, 0, 0.5)", "conduction_bottom_at": "Γ", "least_direct_gap_eV": 2.22, "least_direct_gap_at": "zone-boundary point k = (0, 0, 0.5)", "band_gap_with_spin_orbit_eV": 1.93, "least_direct_gap_with_spin_orbit_eV": 1.97}, "ground_state": {"method": "r²SCAN+rVV10", "program": "dft", "energy_above_hull_meV_per_atom": 0, "band_gap_eV": 1.3, "band_gap_with_spin_orbit_eV": 1.05, "magnetic_order": "none"}, "run_times": {"this_property": ["HSE06 single point with band energies (8 atoms, 54 k-points, bands at 6 k-points): 7.1 min on 32 vCPUs (Intel Xeon).", "HSE06 single point with band energies (8 atoms, 12 k-points, bands at 1 k-point): 63 s on 16 vCPUs (Intel Xeon).", "HSE06+SOC single point with band energies (8 atoms, 12 k-points, bands at 1 k-point): 5.7 min on 32 vCPUs (Intel Xeon).", "Together these used 7.1 vCPU-hours."]}}